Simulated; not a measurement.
{"formula": "Gd2Ge2O7", "space_group": "Fd-3m", "property": "magnetic ordering temperature, exchange couplings and magnons", "method": {"name": "r²SCAN fit to collinear orders' energies, with a classical Monte Carlo", "program": "The DFT code and UppASD 6.0.2", "known_error": "Our tests had too few crystals with such spins to give its error."}, "notes": ["These values belong to the calculated collinear order, which may well not be the real one, and another order would have others.", "The couplings are from the energies of collinear orders, with the relaxed crystal held. 10 runs were made, in cells of up to 44 atoms. The k-meshes have 25 to 64 points.", "The model leaves out anisotropy, which can hold a collinear order against a small gain.", "The Curie–Weiss temperature is much rougher than an ordering temperature, and can have the wrong sign where couplings compete.", "A coupling's neighbours are the number of such pairs that an atom of its first site has, on average.", "With the same couplings, quantum spins S would have mean-field and Curie–Weiss temperatures (S + 1)/S times as large as these classical ones.", "The model leaves out the spins' dipolar energy, which matters where they order at a few kelvin.", "The remaining notes are on the crystal's structure and ground state.", "The gap in r²SCAN is typically 20 to 30% too narrow, by our tests.", "r²SCAN can choose the wrong magnetic order, or give one to a crystal that really has none."], "caution": "Some of these results are doubtful; see the notes after them.", "values": {"neel_temperature_K": null, "mean_field_temperature_K": null, "curie_weiss_temperature_K": -24, "model_keeps_the_order": false, "magnon_bandwidth_meV": null, "mean_spins_with_what_they_induce_μB": {"Gd": 7.0}, "chief_couplings": [{"pair": "Gd–Gd", "distance_Å": 3.54, "neighbours": 6, "spins": "67% opposed", "J_meV": -1.01}, {"pair": "Gd–Gd", "distance_Å": 6.13, "neighbours": 12, "spins": "67% opposed", "J_meV": -0.01}, {"pair": "Gd–Gd", "distance_Å": 7.07, "neighbours": 12, "spins": "parallel", "J_meV": 0.0}]}, "structure": {"origin_choice": 2, "cell": {"a": 10.005}, "sites": [["Gd", "16c", 0, 0, 0], ["Ge", "16d", 0.5, 0.5, 0.5], ["O", "8a", 0.125, 0.125, 0.125], ["O", "48f", 0.4252, 0.125, 0.125]], "relaxed_in": "r²SCAN", "starting_structure": "a guess, made by putting other elements into another crystal's structure, and relaxing or resizing it with learned potentials"}, "ground_state": {"method": "r²SCAN", "program": "dft", "energy_above_hull_meV_per_atom": 10, "magnetic_order": "antiferromagnetic"}, "notes_on_the_results": {"notes": ["They are fitted to E = −Σ J e·e over pairs of unit vectors, so a positive J favours parallel spins. There are 4 couplings, out to 7.1 Å, which take in those of longer bonds. The fit misses the energies by 0.00 meV per spin, where those energies span 4.1 meV per spin.", "All of one atom's couplings add up to: Gd +2.01 meV. In such a sum each counts as positive where it favours this order. In the model, parallel spins lie 4.1 meV per spin above this order, with the structure held.", "Cooled in UppASD, the model ends in a spiral or canted state, under 0.01 meV per spin below this order. That gain is 0.3% of the cooled state's energy. In that state the Gd–Gd pairs at 3.54 Å that are parallel in this order have a mean cosine of −0.01, and the Gd–Gd pairs at 3.54 Å that are opposed in this order have a mean cosine of −0.50.", "In a classical Monte Carlo (UppASD) it is disordered even at a twenty-fifth of the 7.8 K of mean field, so no ordering temperature or magnons are given.", "The remaining notes are on the crystal's structure and ground state.", "The crystal lies 10 meV per atom above another structure of this formula, one from OQMD in space group P4_12_12."]}, "run_times": {"this_property": ["r²SCAN single point, 3 runs (22 atoms, 4×4×4 k-mesh, spin-polarised): 16 to 27 s each on 4 vCPUs (AMD EPYC), summing to 68 s.", "r²SCAN single point, 7 runs (44 atoms, spin-polarised): from 11 s to 18 s (both of those: 25 k-points) on 16 vCPUs (AMD EPYC), summing to 1.8 min.", "UppASD, classical Heisenberg Monte Carlo temperature scan with the model's ground state and spin waves (4 spins and 60 couplings per cell, supercells of some thousands of spins): 19 s on 16 vCPUs (AMD EPYC).", "Together these used 39 vCPU-minutes."]}}